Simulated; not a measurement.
{"formula": "Pb3V2O8", "space_group": "P2_1/c", "property": "phonon spectrum", "method": {"name": "harmonic phonons by finite displacements in r²SCAN", "program": "Our DFT code for the forces and phonopy 4.13 for the interpolation, with our own scripts for the force constants and sums", "known_error": "In our tests of r²SCAN, 11 of 136 crystals with a measured structure had an imaginary mode, and in 7 crystals whose lowest mode was at 20i to 73i cm⁻¹, VASP's lay within 9 cm⁻¹ of it."}, "notes": ["The force constants are from frozen waves at 8 distinct wavevectors, on a superlattice that is at least 12 Å across.", "The LO–TO splitting is from Born charges and ε∞ found by perturbation theory in our DFT code with r²SCAN.", "The optical frequencies at Γ are without the shift of the longitudinal modes.", "The zone's boundary is listed only where a wave doubles the cell.", "The dispersion's lines are in the reciprocal axes of the conventional cell, and run from Γ up to the wave that doubles the primitive cell. A point with * is interpolated, which is least sure for the lowest branches, and can make a real mode imaginary. At ζ = 0 the longitudinal modes have their shift for that direction.", "A negative frequency is an imaginary one.", "Wavevectors q are in the reciprocal axes of the conventional cell.", "The vibrations are calculated without spin–orbit coupling, which can shift them with such heavy atoms.", "The remaining notes are on the crystal's structure and ground state.", "In our tests on thirteen oxides of pentavalent V, the gap in r²SCAN was from 13% narrower than the measured one to 30% wider, and more often wider.", "With spin–orbit coupling a gap in r²SCAN is usually too narrow, so it needn't be nearer the real one than the gap without."], "caution": "Some of these results are doubtful; see the notes after them.", "values": {"has_imaginary_modes": true, "most_imaginary_frequency_cm-1": -36, "most_imaginary_at": "q = (0, 1/2, 1/2)", "highest_frequency_cm-1": 916, "optical_frequencies_at_gamma_cm-1": [25, 26, 39, 46, 47, 48, 51, 55, 56, 58, 72, 72, 74, 76, 83, 85, 87, 95, 98, 100, 113, 115, 115, 121, 128, 137, 140, 154, 154, 156, 156, 158, 171, 200, 201, 212, 214, 220, 226, 298, 305, 306, 310, 318, 326, 328, 337, 341, 343, 348, 350, 364, 366, 368, 376, 380, 381, 408, 421, 718, 727, 741, 747, 759, 763, 765, 771, 785, 806, 835, 840, 855, 858, 863, 865], "highest_longitudinal_frequency_at_gamma_cm-1": 916, "frequencies_at_zone_boundary_cm-1": {"q = (0, 1/2, 1/2)": [-36, -36, 34, 34, 41, 41, 42, 42, 50, 50, 54, 54, 65, 65, 71, 71, 80, 80, 85, 85, 92, 92, 104, 104, 111, 111, 127, 127, 128, 128, 145, 145, 172, 172, 182, 182, 204, 204, 204, 204, 233, 233, 306, 306, 308, 308, 328, 328, 330, 330, 345, 345, 356, 356, 372, 372, 378, 378, 399, 399, 404, 404, 723, 723, 735, 735, 758, 758, 777, 777, 804, 804, 838, 838, 856, 856, 891, 891], "q = (1/2, 1/2, 1/2)": [8, 8, 34, 34, 41, 41, 50, 50, 53, 53, 59, 59, 59, 59, 76, 76, 83, 83, 91, 91, 98, 98, 100, 100, 129, 129, 130, 130, 152, 152, 159, 159, 162, 162, 171, 171, 204, 204, 205, 205, 228, 228, 307, 307, 314, 314, 322, 322, 333, 333, 347, 347, 353, 353, 372, 372, 384, 384, 385, 385, 390, 390, 724, 724, 733, 733, 771, 771, 800, 800, 824, 824, 826, 826, 860, 860, 868, 868], "q = (0, 0, 1/2)": [20, 20, 31, 31, 33, 33, 44, 44, 46, 46, 57, 57, 64, 64, 73, 73, 79, 79, 82, 82, 95, 95, 110, 110, 124, 124, 129, 129, 139, 139, 152, 152, 169, 169, 184, 184, 191, 191, 210, 210, 232, 232, 298, 298, 317, 317, 323, 323, 328, 328, 344, 344, 353, 353, 361, 361, 380, 380, 387, 387, 408, 408, 736, 736, 746, 746, 756, 756, 768, 768, 812, 812, 844, 844, 856, 856, 888, 888], "q = (0, 1/2, 0)": [20, 20, 38, 38, 41, 41, 48, 48, 55, 55, 56, 56, 61, 61, 65, 65, 78, 78, 85, 85, 93, 93, 109, 109, 114, 114, 125, 125, 142, 142, 144, 144, 165, 165, 180, 180, 192, 192, 211, 211, 224, 224, 305, 305, 310, 310, 330, 330, 341, 341, 349, 349, 354, 354, 366, 366, 374, 374, 386, 386, 409, 409, 718, 718, 747, 747, 757, 757, 790, 790, 801, 801, 848, 848, 856, 856, 875, 875], "q = (1/2, 0, 1/2)": [22, 22, 37, 37, 41, 41, 44, 44, 50, 50, 64, 64, 66, 66, 71, 71, 82, 82, 90, 90, 107, 107, 120, 120, 126, 126, 136, 136, 141, 141, 163, 163, 168, 168, 175, 175, 194, 194, 203, 203, 219, 219, 304, 304, 311, 311, 323, 323, 329, 329, 342, 342, 360, 360, 372, 372, 375, 375, 385, 385, 404, 404, 728, 728, 752, 752, 762, 762, 792, 792, 816, 816, 823, 823, 849, 849, 886, 886], "q = (1/2, 0, 0)": [22, 25, 27, 39, 40, 41, 46, 49, 51, 53, 57, 59, 62, 69, 71, 78, 82, 84, 87, 92, 101, 104, 114, 115, 121, 131, 131, 138, 148, 153, 156, 163, 169, 174, 177, 180, 181, 197, 199, 215, 216, 219, 298, 303, 307, 318, 318, 319, 329, 333, 337, 345, 351, 363, 368, 370, 374, 375, 380, 408, 408, 408, 714, 733, 739, 756, 761, 762, 771, 795, 800, 827, 831, 834, 845, 857, 869, 911], "q = (1/2, 1/2, 0)": [27, 27, 39, 39, 43, 43, 48, 48, 51, 51, 59, 59, 67, 67, 74, 74, 87, 87, 87, 87, 96, 96, 108, 108, 120, 120, 126, 126, 143, 143, 156, 156, 172, 172, 177, 177, 194, 194, 210, 210, 220, 220, 312, 312, 314, 314, 323, 323, 337, 337, 344, 344, 353, 353, 364, 364, 380, 380, 386, 386, 398, 398, 718, 718, 751, 751, 757, 757, 802, 802, 815, 815, 832, 832, 850, 850, 881, 881]}, "dispersion_cm-1": {"(ζ, 0, 0)": {"ζ = 0": [0, 0, 0, 26, 33, 39, 46, 47, 48, 51, 55, 56, 67, 72, 73, 74, 79, 83, 85, 87, 95, 100, 111, 115, 115, 121, 128, 137, 140, 153, 154, 156, 156, 158, 169, 196, 200, 201, 212, 220, 226, 228, 298, 306, 307, 310, 318, 326, 328, 337, 341, 343, 350, 355, 364, 366, 368, 376, 380, 381, 408, 421, 724, 727, 741, 747, 759, 765, 767, 771, 806, 834, 835, 840, 855, 858, 865, 911], "ζ = 1/4*": [17, 20, 27, 33, 39, 41, 42, 45, 50, 54, 56, 57, 61, 70, 72, 72, 80, 83, 90, 91, 95, 100, 112, 113, 119, 119, 130, 143, 144, 148, 156, 157, 160, 174, 174, 190, 192, 198, 203, 220, 221, 224, 298, 301, 312, 312, 318, 327, 329, 333, 341, 343, 351, 360, 361, 365, 369, 377, 379, 399, 409, 415, 717, 732, 742, 751, 756, 763, 771, 780, 815, 817, 837, 838, 851, 855, 870, 911], "ζ = 1/2": [22, 25, 27, 39, 40, 41, 46, 49, 51, 53, 57, 59, 62, 69, 71, 78, 82, 84, 87, 92, 101, 104, 114, 115, 121, 131, 131, 138, 148, 153, 156, 163, 169, 174, 177, 180, 181, 197, 199, 215, 216, 219, 298, 303, 307, 318, 318, 319, 329, 333, 337, 345, 351, 363, 368, 370, 374, 375, 380, 408, 408, 408, 714, 733, 739, 756, 761, 762, 771, 795, 800, 827, 831, 834, 845, 857, 869, 911]}, "(0, ζ, 0)": {"ζ = 0": [0, 0, 0, 25, 26, 39, 46, 47, 48, 51, 55, 56, 57, 73, 73, 74, 76, 85, 87, 87, 95, 98, 100, 113, 115, 117, 128, 137, 140, 142, 154, 155, 156, 158, 171, 200, 201, 210, 212, 214, 223, 226, 299, 305, 306, 312, 318, 326, 328, 337, 342, 343, 348, 350, 364, 366, 368, 379, 380, 381, 408, 421, 719, 727, 747, 758, 763, 765, 771, 785, 806, 810, 835, 854, 855, 863, 865, 884], "ζ = 1/4*": [20, 24, 24, 30, 32, 38, 43, 48, 50, 52, 56, 58, 59, 65, 68, 71, 75, 82, 82, 92, 95, 98, 104, 114, 115, 120, 123, 134, 137, 137, 149, 151, 162, 164, 174, 188, 200, 201, 205, 217, 218, 230, 302, 307, 307, 318, 318, 326, 332, 340, 342, 349, 351, 358, 365, 370, 370, 373, 382, 382, 410, 415, 718, 724, 749, 752, 754, 766, 778, 789, 801, 809, 840, 853, 854, 861, 868, 881], "ζ = 1/2": [20, 20, 38, 38, 41, 41, 48, 48, 55, 55, 56, 56, 61, 61, 65, 65, 78, 78, 85, 85, 93, 93, 109, 109, 114, 114, 125, 125, 142, 142, 144, 144, 165, 165, 180, 180, 192, 192, 211, 211, 224, 224, 305, 305, 310, 310, 330, 330, 341, 341, 349, 349, 354, 354, 366, 366, 374, 374, 386, 386, 409, 409, 718, 718, 747, 747, 757, 757, 790, 790, 801, 801, 848, 848, 856, 856, 875, 875]}, "(0, 0, ζ)": {"ζ = 0": [0, 0, 0, 25, 26, 39, 47, 48, 48, 51, 55, 56, 60, 72, 73, 74, 83, 83, 85, 87, 95, 98, 112, 115, 115, 121, 128, 129, 137, 140, 154, 156, 156, 158, 171, 191, 200, 201, 212, 220, 226, 240, 298, 306, 306, 310, 318, 326, 328, 337, 341, 343, 350, 351, 364, 366, 368, 376, 381, 385, 408, 421, 727, 739, 741, 747, 759, 763, 765, 771, 806, 835, 840, 848, 855, 858, 865, 897], "ζ = 1/4*": [15, 18, 22, 23, 32, 41, 44, 44, 47, 49, 54, 55, 61, 68, 73, 74, 79, 82, 82, 87, 94, 96, 111, 112, 121, 121, 131, 131, 135, 144, 148, 152, 161, 170, 173, 189, 196, 198, 207, 220, 225, 238, 298, 300, 313, 314, 320, 325, 328, 334, 342, 345, 349, 355, 361, 366, 371, 377, 384, 388, 408, 415, 730, 741, 742, 746, 759, 761, 764, 770, 806, 825, 841, 846, 855, 856, 876, 895], "ζ = 1/2": [20, 20, 31, 31, 33, 33, 44, 44, 46, 46, 57, 57, 64, 64, 73, 73, 79, 79, 82, 82, 95, 95, 110, 110, 124, 124, 129, 129, 139, 139, 152, 152, 169, 169, 184, 184, 191, 191, 210, 210, 232, 232, 298, 298, 317, 317, 323, 323, 328, 328, 344, 344, 353, 353, 361, 361, 380, 380, 387, 387, 408, 408, 736, 736, 746, 746, 756, 756, 768, 768, 812, 812, 844, 844, 856, 856, 888, 888]}}, "density_of_states": {"bin_width_cm-1": 50, "percent_of_modes": [11, 16, 12, 9, 5, 0, 12, 11, 2, 0, 0, 0, 0, 0, 5, 6, 6, 5, 0], "percent_imaginary": 0.5}, "mean_frequency_cm-1": null, "zero_point_energy_meV_per_atom": null, "vibrational_entropy_J_per_K_mol_atoms": null, "isochoric_heat_capacity_J_per_K_mol_atoms": null}, "structure": {"cell": {"a": 7.459, "b": 6.332, "c": 9.411, "beta": 114.83}, "sites": [["Pb", "2a", 0, 0, 0], ["Pb", "4e", 0.3849, 0.0989, 0.7889], ["V", "4e", 0.2038, 0.5195, 0.9027], ["O", "4e", 0.036, 0.044, 0.7245], ["O", "4e", 0.2464, 0.1993, 0.524], ["O", "4e", 0.2772, 0.7381, 0.0176], ["O", "4e", 0.3309, 0.0259, 0.2878]], "relaxed_in": "r²SCAN", "starting_structure": "a calculated one from the Materials Project"}, "ground_state": {"method": "r²SCAN", "program": "our DFT code", "energy_above_hull_meV_per_atom": 0, "magnetic_order": "none"}, "notes_on_the_results": {"notes": ["There are imaginary modes at 1 of the 8 wavevectors that were calculated. The lowest calculated mode is 36i cm⁻¹ at q = (0, 1/2, 1/2). It has 53% of its kinetic energy on Pb and 45% on O. O moves furthest. So the crystal would distort at 0 K, unless zero-point motion prevents it. Heat can make such a structure stable, which harmonic phonons can't show.", "The sums over the modes don't count as values, since they need every mode to be real. With every imaginary mode, which is 0.5% of all, taken as a real one of the same size, the sums over the zone give a mean frequency of 313 cm⁻¹, a zero-point energy of 58.1 meV per atom, and at 298 K an entropy of 29.2 and a heat capacity of 19.8 J/(K·mol of atoms). The lowest gap in the spectrum runs from 240 to 297 cm⁻¹."]}, "run_times": {"this_property": ["Our DFT code, r²SCAN single point, 186 runs: from 16 s (26 atoms, 64 k-points) to 1.7 min (52 atoms, 32 k-points) on 16 vCPUs, summing to 2.7 h.", "Our DFT code, r²SCAN DFPT permittivity and Born charges with their ground state (26 atoms, 24 k-points, further k-points of its own for the field's response): 25 s on 16 vCPUs (Intel Xeon).", "phonopy, phonon spectrum and thermal properties from given force constants (26 atoms): 8 s on 4 vCPUs (AMD EPYC).", "phonopy, phonon density of states from given force constants (26 atoms): 4 s on 4 vCPUs (AMD EPYC).", "phonopy, phonon dispersion from given force constants (26 atoms): 2 s on 4 vCPUs (AMD EPYC).", "Together these used 43 vCPU-hours."]}}